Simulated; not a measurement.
{"formula": "ScNi6Ge6", "space_group": "Immm", "property": "electric field gradients and quadrupole couplings", "method": {"name": "r²SCAN", "program": "our DFT code", "known_error": "In our tests on 74 crystals, 83 quadrupole couplings of various elements lay typically 10% from the measured ones, and within 25% four times in five, though small ones can be far off."}, "notes": ["The gradients are for atoms at rest. Vzz is the tensor's principal value of largest size. A coupling is the size of eQVzz/h, for the isotope's tabulated quadrupole moment Q (Stone, IAEA, INDC(NDS)-0833, 2021). A site's number counts its element's sites in the structure's order."], "caution": "Some of these results are doubtful; see the notes after them.", "values": {"sites": {"Sc": {"Vzz_1e21_V_per_m2": -2.53, "asymmetry": 0.06, "Vzz_axis": "along b (towards a neighbouring Ge)", "isotope": "45Sc", "quadrupole_coupling_size_MHz": 13.5, "highest_NQR_line_MHz": 2.89}, "Ni1": {"Vzz_1e21_V_per_m2": -1.92, "asymmetry": 0.89, "isotope": "61Ni", "quadrupole_coupling_size_MHz": 7.51, "highest_NQR_line_MHz": 4.22}, "Ni2": {"Vzz_1e21_V_per_m2": -1.56, "asymmetry": 0.91, "isotope": "61Ni", "quadrupole_coupling_size_MHz": 6.09, "highest_NQR_line_MHz": 3.45}, "Ge1": {"Vzz_1e21_V_per_m2": -11.2, "asymmetry": 0.03, "isotope": "73Ge", "quadrupole_coupling_size_MHz": 53.2, "highest_NQR_line_MHz": 8.87}, "Ge2": {"Vzz_1e21_V_per_m2": -14.1, "asymmetry": 0.55, "isotope": "73Ge", "quadrupole_coupling_size_MHz": 66.9, "highest_NQR_line_MHz": 10.9}, "Ge3": {"Vzz_1e21_V_per_m2": -10.9, "asymmetry": 0.73, "isotope": "73Ge", "quadrupole_coupling_size_MHz": 51.6, "highest_NQR_line_MHz": 8.21}}}, "structure": {"cell": {"a": 5.083, "b": 7.737, "c": 8.745}, "sites": [["Sc", "2a", 0, 0, 0], ["Ni", "4h", 0, 0.2432, 0.5], ["Ni", "8k", 0.25, 0.25, 0.25], ["Ge", "4g", 0, 0.3415, 0], ["Ge", "4i", 0, 0, 0.331], ["Ge", "4j", 0.5, 0, 0.1628]], "relaxed_in": "r²SCAN", "starting_structure": "a calculated one from the Alexandria database"}, "ground_state": {"method": "r²SCAN", "program": "our DFT code", "energy_above_hull_meV_per_atom": 39, "magnetic_order": "none"}, "notes_on_the_results": {"notes": ["The gradient at Ni1 and Ni2 is less sure than the known error says. In our repeats of gradients over 0.3 × 10²¹ V/m² that passed our other checks, our DFT code's and VASP's sizes differed by over a quarter at 17 of 48 sites of Ni and 12 of 44 of Ir, against 4% of all others.", "At Ni1, Ni2, Ge1, Ge2 and Ge3, a coarser mesh of k-points may change the gradient by up to a quarter, or by 0.04 × 10²¹ V/m² where it is small.", "Where the asymmetry is near 1, Vzz's sign and axis say little."]}, "run_times": {"this_property": ["Our DFT code, r²SCAN single point with electric field gradients, 2 runs (13 atoms): 16 s (576 k-points) and 35 s (1,215 k-points) on 16 vCPUs (Intel Xeon)."]}}